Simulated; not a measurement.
{"title": "On β-ZrF₄(100) with one added ZrF₄ unit, one Zr atom takes 1 NMe₂ in exchange for the surface's halide", "sort": "ligand exchange", "process": "A model of a step in thermal atomic layer etching. Materials and reagents are varied systematically, so this pair needn't be a known or workable etch.", "surface": "β-ZrF₄(100) with one added ZrF₄ unit. The reacting atom is the added Zr. As prepared it has 6 F as neighbours, of which 2 F are terminal. But the starting surface here is a rebuilt form that a search found, 0.06 eV below the prepared one in r²SCAN+rVV10, in which the Zr atom has 6 F as neighbours.", "notation": "Each energy is that of its equation's right side less the left, so it's negative where energy is released. What isn't in square brackets is a gas. NMe₂ is dimethylamide.", "series": [{"series": "On fluorides and fluorinated surfaces, a metal atom takes 1 NMe₂ in exchange for the surface's halide", "what_changes": "the surface", "here": "β-ZrF₄(100) with one added ZrF₄ unit"}, {"series": "On surfaces of ZrF₄, a metal atom takes 1 NMe₂ in exchange for the surface's halide", "what_changes": "the face or the site", "here": "β-ZrF₄(100) with one added ZrF₄ unit"}, {"series": "On β-ZrF₄(100) with one added ZrF₄ unit, one Zr atom takes 1 of an anionic ligand in exchange for the surface's halide", "what_changes": "the ligand", "here": "NMe₂"}, {"series": "On β-ZrF₄(100) with one added ZrF₄ unit, one Zr atom takes one NMe₂ after another", "what_changes": "their number", "here": 1}], "method": {"slab": "The slab was cut from the crystal, at r²SCAN+rVV10's lattice, as a stoichiometric and nonpolar one whose ending the learned potential PET-MAD chose. Both its sides were relaxed in r²SCAN+rVV10 before its lowest atoms were held. One formula unit was then put on top, in the lowest place that the potential found, as a model of a rough surface. A search with that potential then led to a lower form of its top, which DFT confirmed and relaxed. For this record DFT relaxed all but the 54 held atoms of the slab's 165 (Zr₃₃F₁₃₂), in a periodic cell of 12.59 by 12.59 Å at 75° (1.54 nm²) that is 35 Å high.", "dft": "Plane-wave PAW DFT in our DFT code, with a cutoff of 570 eV (around which the plane waves fade out), the Γ point alone, Gaussian smearing of 0.02 eV and a dipole correction. Each gas is one molecule in a box, at the same cutoff. Structures were converged on r²SCAN+rVV10's own forces, to 0.03 eV/Å unless a doubt says otherwise, by our optimiser, in which a learned potential only chooses the next point. Each energy is then a single point with a search for lower electronic states, magnetic ones included. The values in HSE06-D3(BJ), rev-vdW-DF2, RPBE and ωB97M-V are such single points on r²SCAN+rVV10's structures, and not those methods' own minima or saddles. RPBE has no dispersion term, so can put a state that dispersion binds, as it does a large adsorbed molecule, far too high.", "search": "Each changed surface was searched with the potential PET-MAD-S 1.6, learned from r²SCAN without spin, with D3(BJ) added, in 144 to 480 relaxations from random starts, short hot dynamics, ligands placed anew and hops of anions. Only forms in which every ligand is whole and bonded to the reacting atom, and no other metal atom has moved by over 1.6 Å, were counted. Those counts include a deeper search, from new starts and with more moves of anions, for the surface without its Zr atom and 4 F. The vacancy was also searched without the limit on moves, which gained 0.1 eV at most. More starts were then made from these states' forms and their relatives' (with other ligands, or more or fewer, on this slab or a like one), and most were first relaxed and ranked with a second learned potential. Such a start led DFT to the given form of [the starting surface] and [the surface with 1 NMe₂ on its Zr atom and 1 F fewer]. This record's counts and times leave out that ranking, and the starts that weren't kept. Molecules' shapes and spins were searched with the learned potential OrbMol-v2. DFT relaxed the lowest one or few of each, and its own lowest is given. A lower form may exist.", "crystal": "The bulk crystal is ZrF₄ in the space group C2/c, relaxed in r²SCAN+rVV10, with a 3×3×4 mesh of k-points."}, "known_errors": ["This sort missed our check against the temperatures at which chlorosilanes and TiCl₄ begin to etch fluoride powders, which tests only an order. Over 17 cases, the energy of an atom's whole removal from one flat face in r²SCAN+rVV10 put 28 of 38 like pairs (74%) in the measured order, where the mark was 75% and chance gives 50%. Those cases rest on seven slabs, and no other ligand or sort of surface was tested.", "A search with twice the effort and another seed led DFT to a form of one of the changed surfaces over 0.1 eV lower in 11 of 46 repeated cases (by up to 1.33 eV). Those repeats were made without any deeper search. On halides, slabs with 1.5 to 2.1 times the atoms changed 12 cases' energies by 0.076 eV on average (2.1% of their mean size), and by at most 0.22. VASP, on the same structures and where it found the same total moments, changed 26 cases' energies by 0.035 eV on average (1.3% of their mean size), and by at most 0.18. A finer k-mesh changed 24 cases' energies by 0.007 eV on average (0.2% of their mean size), and by at most 0.08.", "With two or more ligands on the atom, one search alone can miss a far lower form. ", "Molecules and crystals passed our check of the changes between like cases, against measured or tabulated enthalpies, which include the vibrations that these energies lack. r²SCAN+rVV10's mean errors, with their shares of the enthalpies' mean size, were 0.17 eV (5%) for 19 sublimations of halides, 0.10 eV (9%) for 13 gaseous dimers and adducts, 0.31 eV (33%) for 9 gas reactions that each exchange two to four F for Cl (half of it from InF₃ alone) and 0.33 eV (35%) for 4 reactions that form gaseous acetylacetonates. In the first two groups its values mostly lie above the enthalpies. On r²SCAN+rVV10's structures the four shares were 4, 8, 50 and 52% in HSE06-D3(BJ); 11, 10, 39 and 46% in rev-vdW-DF2; 43, 42, 41 and 53% in RPBE; 4, 5, 35 and 24% in ωB97M-V.", "Energies are electronic ones, extrapolated to no smearing, with no zero-point, thermal or entropy terms and no spin–orbit coupling. They hold for this slab and coverage, and the slab's size wasn't varied for this case.", "These are differences between minima. No barrier was calculated, nor any decomposition of the ligands, and each gas is the one written molecule, though some would condense or form larger ones."], "values": [{"quantity": "energy to take up the last ligand from its acid", "definition": "[the starting surface] + HNMe₂ → [the surface with 1 NMe₂ on its Zr atom and 1 F fewer] + HF", "eV": {"r²SCAN+rVV10": 0.55, "HSE06-D3(BJ)": 0.27, "rev-vdW-DF2": 0.33, "RPBE": 0.21, "ωB97M-V": 0.64}, "agreement": "The 4 methods with dispersion agree on the sign, and span 0.37 eV, or 67% of r²SCAN+rVV10's value. RPBE, without dispersion, has the same sign as r²SCAN+rVV10."}, {"quantity": "energy for the atom to leave with its ligands", "definition": "[the surface with 1 NMe₂ on its Zr atom and 1 F fewer] → [the surface without its Zr atom and 4 F] + ZrF₃(NMe₂)", "eV": {"r²SCAN+rVV10": 2.68, "HSE06-D3(BJ)": 2.33, "rev-vdW-DF2": 1.97, "RPBE": 0.11, "ωB97M-V": 2.62}, "agreement": "The 4 methods with dispersion agree on the sign, and span 0.71 eV, or 26% of r²SCAN+rVV10's value. RPBE, without dispersion, has the same sign as r²SCAN+rVV10."}, {"quantity": "energy for the atom to leave as its plain halide", "definition": "[the starting surface] → [the surface without its Zr atom and 4 F] + ZrF₄", "eV": {"r²SCAN+rVV10": 2.1, "HSE06-D3(BJ)": 1.54, "rev-vdW-DF2": 1.21, "RPBE": -0.87, "ωB97M-V": 2.12}, "agreement": "The 4 methods with dispersion agree on the sign, and span 0.91 eV, or 43% of r²SCAN+rVV10's value. RPBE, without dispersion, has the opposite sign to r²SCAN+rVV10."}, {"quantity": "energy of the whole removal from this site", "definition": "[the starting surface] + HNMe₂ → [the surface without its Zr atom and 4 F] + ZrF₃(NMe₂) + HF", "eV": {"r²SCAN+rVV10": 3.23, "HSE06-D3(BJ)": 2.6, "rev-vdW-DF2": 2.3, "RPBE": 0.33, "ωB97M-V": 3.26}, "agreement": "The 4 methods with dispersion agree on the sign, and span 0.96 eV, or 30% of r²SCAN+rVV10's value. RPBE, without dispersion, has the same sign as r²SCAN+rVV10."}, {"quantity": "energy of the whole removal from the bulk crystal", "definition": "[one Zr atom's share of the bulk crystal] + HNMe₂ → ZrF₃(NMe₂) + HF", "eV": {"r²SCAN+rVV10": 3.72, "HSE06-D3(BJ)": 3.35, "rev-vdW-DF2": 2.97, "RPBE": 1.57, "ωB97M-V": 3.77}, "agreement": "The 4 methods with dispersion agree on the sign, and span 0.80 eV, or 22% of r²SCAN+rVV10's value. RPBE, without dispersion, has the same sign as r²SCAN+rVV10."}, {"quantity": "energy to take up the last ligand from another reagent", "definition": "[the starting surface] + Ga(NMe₂)₃ → [the surface with 1 NMe₂ on its Zr atom and 1 F fewer] + GaF(NMe₂)₂", "eV": {"r²SCAN+rVV10": -0.19, "HSE06-D3(BJ)": -0.41, "rev-vdW-DF2": -0.37, "RPBE": -0.7, "ωB97M-V": -0.06}, "agreement": "The 4 methods with dispersion agree on the sign, and span 0.35 eV, or 184% of r²SCAN+rVV10's value. RPBE, without dispersion, has the same sign as r²SCAN+rVV10."}, {"quantity": "energy of the whole removal from this site by that reagent", "definition": "[the starting surface] + Ga(NMe₂)₃ → [the surface without its Zr atom and 4 F] + ZrF₃(NMe₂) + GaF(NMe₂)₂", "eV": {"r²SCAN+rVV10": 2.49, "HSE06-D3(BJ)": 1.92, "rev-vdW-DF2": 1.6, "RPBE": -0.58, "ωB97M-V": 2.56}, "agreement": "The 4 methods with dispersion agree on the sign, and span 0.96 eV, or 39% of r²SCAN+rVV10's value. RPBE, without dispersion, has the opposite sign to r²SCAN+rVV10."}], "notes": ["HSE06-D3(BJ), rev-vdW-DF2 and above all RPBE put the prepared surface below the rebuilt one, which shifts their values wherever only one side is rebuilt.", "With 1 NMe₂, the Zr atom has moved 2.2 Å from its place in the rebuilt surface."], "states": {"about": "All of these are r²SCAN+rVV10's, unless a key names another method. An atom's number is its place in the cell, and a bonded neighbour is any atom within about 1.3 times the sum of the covalent radii. A slab's gap and edges are those of the whole thin slab at its k-points, surface states and underside included, so they aren't the material's own. Where a molecule has no bound empty level, its LUMO is a state of its box. The dipole is the whole cell's, and is positive where its positive end is on top. Numbers differ from state to state. Positions are those of the reacting atom, its ligands and their bonded neighbours, or of the atoms around a vacancy, with the vacuum along +z.", "each": [{"state": "the starting surface", "formula": "Zr₃₃F₁₃₂", "other_starts_relaxed_by_dft_lie_higher_by_eV": [0.06], "bonded_neighbours_Å": {"Zr161": "F164 1.88, F146 2.00, F165 2.04, F162 2.07, F141 2.07, F163 2.08"}, "bonds_that_tie_it_to_the_surface_Å": {"Zr161": [2.0, 2.04, 2.07, 2.07, 2.08]}, "bader_charges_e": {"Zr161": 2.88}, "gap_eV": {"r²SCAN+rVV10": 5.35, "HSE06-D3(BJ)": 6.89}, "band_edges_from_the_vacuum_eV": {"r²SCAN+rVV10": {"highest_filled": -10.2, "lowest_empty": -4.84}, "HSE06-D3(BJ)": {"highest_filled": -11.37, "lowest_empty": -4.48}}, "dipole_e_Å": 0.36, "positions_Å": "F141 9.02 8.54 17.37; F146 10.94 7.50 18.76; Zr161 9.47 8.69 19.39; F162 7.69 9.72 19.18; F163 10.50 10.39 18.79; F164 9.75 8.88 21.24; F165 8.31 7.00 19.41"}, {"state": "the surface with 1 NMe₂ on its Zr atom and 1 F fewer", "formula": "Zr₃₃C₂H₆NF₁₃₁", "other_starts_relaxed_by_dft_lie_higher_by_eV": [0.26, 0.27, 0.38, 0.88], "bonded_neighbours_Å": {"Zr161": "F162 1.89, F142 1.90, F164 2.13, F146 2.16, F141 2.22, F128 2.47, N165 2.25"}, "bonds_that_tie_it_to_the_surface_Å": {"Zr161": [2.13, 2.16, 2.22, 2.47]}, "ligands'_bonds_to_metal_atoms_Å": ["NMe₂: N165–Zr21 2.19, N165–Zr161 2.25"], "rise_from_its_starting_place_Å": 0.91, "bader_charges_e": {"Zr161": 2.75, "N165": -1.27, "sum over the ligands": -0.43}, "gap_eV": {"r²SCAN+rVV10": 2.97, "HSE06-D3(BJ)": 4.06}, "band_edges_from_the_vacuum_eV": {"r²SCAN+rVV10": {"highest_filled": -7.9, "lowest_empty": -4.93}, "HSE06-D3(BJ)": {"highest_filled": -8.64, "lowest_empty": -4.58}}, "dipole_e_Å": 0.29, "positions_Å": "Zr21 6.05 9.75 17.87; F128 6.34 7.68 18.19; F141 7.90 9.67 18.79; F142 6.86 7.84 22.05; F146 8.69 6.98 18.82; Zr161 7.56 8.08 20.30; F162 9.20 8.74 20.97; F164 6.81 6.11 20.00; N165 5.74 9.38 20.01; C166 5.88 10.63 20.79; C167 4.49 8.69 20.36; H168 6.78 11.18 20.49; H169 5.96 10.40 21.86; H170 5.01 11.28 20.65; H171 4.49 8.42 21.42; H172 4.39 7.76 19.79; H173 3.62 9.33 20.17"}, {"state": "HNMe₂", "formula": "C₂H₇N", "bonded_neighbours_Å": {"H1": "N2 1.01"}, "bader_charges_e": {"H1": 0.34, "N2": -1.03}}, {"state": "HF", "formula": "HF", "bonded_neighbours_Å": {"H1": "F2 0.92"}, "bader_charges_e": {"H1": 0.72, "F2": -0.72}}, {"state": "the surface without its Zr atom and 4 F", "formula": "Zr₃₂F₁₂₈", "other_starts_relaxed_by_dft_lie_higher_by_eV": [0.28], "bonded_neighbours_Å": {"F141": "Zr21 1.88", "F160": "Zr23 1.87", "Zr21": "F141 1.88, F142 1.91, F114 2.12, F111 2.14, F127 2.17, F110 2.21, F128 2.25", "Zr30": "F147 1.87, F128 2.02, F117 2.04, F134 2.04, F139 2.05, F109 2.12", "Zr26": "F148 1.87, F118 2.07, F122 2.08, F120 2.08, F125 2.10, F126 2.15, F121 2.20", "Zr22": "8 F at 2.07 to 2.14"}, "gap_eV": {"r²SCAN+rVV10": 5.56, "HSE06-D3(BJ)": 7.06}, "dipole_e_Å": 0.02, "positions_Å": "Zr21 5.99 9.62 17.95; Zr22 8.85 8.41 15.14; Zr26 12.36 7.21 17.04; Zr30 7.30 5.73 17.91; F141 6.92 10.15 19.50; F160 11.33 11.30 18.92"}, {"state": "ZrF₃(NMe₂)", "formula": "ZrC₂H₆NF₃", "bonded_neighbours_Å": {"Zr1": "F4 1.91, F3 1.92, F2 1.92, N5 2.01"}, "bader_charges_e": {"Zr1": 2.63, "F2": -0.71, "F3": -0.71, "F4": -0.71, "N5": -1.27}, "homo_lumo_gap_eV": {"r²SCAN+rVV10": 4.39, "HSE06-D3(BJ)": 5.42}, "positions_Å": "Zr1 7.83 9.22 9.49; F2 7.22 10.72 8.47; F3 6.27 8.32 10.16; F4 9.07 9.70 10.86; N5 8.75 7.96 8.23; C6 10.10 7.44 8.19; C7 7.91 7.48 7.14; H8 10.61 7.73 7.26; H9 10.11 6.35 8.25; H10 10.68 7.83 9.03; H11 8.32 7.77 6.16; H12 6.90 7.90 7.21; H13 7.81 6.39 7.16"}, {"state": "ZrF₄", "formula": "ZrF₄", "bonded_neighbours_Å": {"Zr1": "F5 1.90, F3 1.90, F2 1.90, F4 1.90"}, "bader_charges_e": {"Zr1": 2.75, "F5": -0.69}}, {"state": "Ga(NMe₂)₃", "formula": "GaC₆H₁₈N₃", "bonded_neighbours_Å": {"Ga1": "N11 1.81, N20 1.81, N2 1.81"}, "bader_charges_e": {"Ga1": 1.65, "N20": -1.27}}, {"state": "GaF(NMe₂)₂", "formula": "GaC₄H₁₂N₂F", "bonded_neighbours_Å": {"Ga1": "F2 1.76, N3 1.79, N12 1.79"}, "bader_charges_e": {"Ga1": 1.75, "F2": -0.75, "N12": -1.28}}]}, "run_times": ["r²SCAN+rVV10 relaxation in our DFT code, with the learned potential PET-MAD choosing the steps, 11 runs (160 to 173 atoms): 61 to 684 s each on 16 vCPUs (AMD EPYC, AMD EPYC 9755, Intel Xeon).", "r²SCAN+rVV10 single point in our DFT code, with a search for lower electronic states, 11 runs (160 to 173 atoms): 142 to 1,243 s each on 16 vCPUs (AMD EPYC, AMD EPYC 9755, Intel Xeon, Intel Xeon Platinum 8488C).", "search for low forms with the learned potential PET-MAD and D3(BJ), 5 runs (160 to 173 atoms): 2,609 to 4,687 s each on 16 vCPUs (AMD EPYC, Intel Xeon).", "search for low forms with the learned potential PET-MAD and D3(BJ) (165 atoms): 3,458 s on 32 vCPUs (AMD EPYC).", "rev-vdW-DF2 single point in our DFT code, with a search for lower electronic states, 4 runs (160 to 173 atoms): 96 to 211 s each on 16 vCPUs (AMD EPYC, AMD EPYC 9755).", "RPBE single point in our DFT code, with a search for lower electronic states, 4 runs (160 to 173 atoms): 77 to 150 s each on 16 vCPUs (AMD EPYC, AMD EPYC 9755).", "HSE06-D3(BJ) single point in our DFT code, with a search for lower electronic states, 2 runs (165 to 173 atoms): 23 to 25 s each on one H100.", "ωB97M-V single point in our DFT code, with a search for lower electronic states, 2 runs (165 to 173 atoms): 79 to 83 s each on one H100.", "search for a molecule's low forms with the learned potential OrbMol-v2, 6 runs (2 to 28 atoms): 13 to 105 s each on 8 vCPUs (AMD EPYC, Intel Xeon).", "r²SCAN+rVV10 relaxation of a molecule in our DFT code, with the learned potential OrbMol-v2 choosing the steps, 6 runs (2 to 28 atoms): 12 to 77 s each on 16 vCPUs (AMD EPYC, Intel Xeon).", "r²SCAN+rVV10 single point of a molecule in our DFT code, with a search for lower electronic states, 4 runs (2 to 13 atoms): 32 to 188 s each on 8 vCPUs (AMD EPYC, Intel Xeon).", "rev-vdW-DF2 single point of a molecule in our DFT code, with a search for lower electronic states, 4 runs (2 to 13 atoms): 18 to 127 s each on 8 vCPUs (AMD EPYC, Intel Xeon).", "RPBE single point of a molecule in our DFT code, with a search for lower electronic states, 4 runs (2 to 13 atoms): 9 to 62 s each on 8 vCPUs (AMD EPYC, Intel Xeon).", "HSE06-D3(BJ) single point of a molecule in our DFT code, with a search for lower electronic states, 2 runs (2 to 10 atoms): 19 to 29 s each on 8 vCPUs (AMD EPYC).", "ωB97M-V single point of a molecule in our DFT code, with a search for lower electronic states, 2 runs (2 to 10 atoms): 66 to 83 s each on 8 vCPUs (AMD EPYC).", "HSE06-D3(BJ) single point in our DFT code, with a search for lower electronic states, 2 runs (160 atoms): 21 to 22 s each on one H200.", "ωB97M-V single point in our DFT code, with a search for lower electronic states, 2 runs (160 atoms): 59 to 61 s each on one H200.", "HSE06-D3(BJ) single point of a molecule in our DFT code, with a search for lower electronic states (13 atoms): 93 s on 16 vCPUs (Intel Xeon).", "ωB97M-V single point of a molecule in our DFT code, with a search for lower electronic states (13 atoms): 299 s on 16 vCPUs (AMD EPYC 9755).", "HSE06-D3(BJ) single point of a molecule in our DFT code, with a search for lower electronic states, 3 runs (5 to 28 atoms): 12 to 15 s each on one H200.", "ωB97M-V single point of a molecule in our DFT code, with a search for lower electronic states, 3 runs (5 to 28 atoms): 14 to 29 s each on one H200.", "r²SCAN+rVV10 single point of a molecule in our DFT code, with a search for lower electronic states, 2 runs (20 to 28 atoms): 36 to 44 s each on 16 vCPUs (AMD EPYC).", "rev-vdW-DF2 single point of a molecule in our DFT code, with a search for lower electronic states, 2 runs (20 to 28 atoms): 24 s each on 16 vCPUs (AMD EPYC).", "RPBE single point of a molecule in our DFT code, with a search for lower electronic states, 2 runs (20 to 28 atoms): 15 to 16 s each on 16 vCPUs (AMD EPYC).", "r²SCAN+rVV10 single point of the bulk crystal in our DFT code, with a search for lower electronic states (30 atoms): 18 s on 16 vCPUs (AMD EPYC).", "rev-vdW-DF2 single point of the bulk crystal in our DFT code, with a search for lower electronic states (30 atoms): 11 s on 16 vCPUs (AMD EPYC).", "RPBE single point of the bulk crystal in our DFT code, with a search for lower electronic states (30 atoms): 10 s on 16 vCPUs (AMD EPYC).", "HSE06-D3(BJ) single point of the bulk crystal in our DFT code, with a search for lower electronic states (30 atoms): 23 s on one H200.", "ωB97M-V single point of the bulk crystal in our DFT code, with a search for lower electronic states (30 atoms): 36 s on one H200."]}